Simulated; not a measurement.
{"formula": "SrFeF5", "space_group": "C2/c", "property": "relaxed structure and formation energy", "method": {"name": "r²SCAN+U (U = 2.5 eV on Fe)", "program": "dft", "known_error": "On oxides and halides with a U in our tests, it missed measured formation enthalpies by 0.03 eV per atom and volumes by 1% on average. Its competing phases and elements may have used any of our builds. Put on one zero, their energies agreed within 0.13 meV per atom in nine of ten, but about one magnetic run in fifty ended in another state."}, "notes": ["A learned potential took the relaxation's first steps, and DFT finished it. No distortion of lower symmetry was looked for, except any that an order of spins or orbitals brings, so the crystal may be unstable against one.", "The hull is built from a list of measured and predicted phases of these elements, in the same method. Most of those were relaxed by a learned potential and then loosely by DFT, which in a few left the potential's cell as it was.", "The energies of the metals with a U, and of O₂, F₂ and Cl₂, each have a shift that is fitted to measured formation enthalpies.", "In our tests on fluorides of Cr and Co, the method favoured the metal's higher valence by about 0.2 eV per metal atom, which bears on the energy above the hull.", "A label such as F1 counts that element's sites, in the structure's order.", "The formation energy is relative to fcc Sr (ferromagnetic in r²SCAN, unlike the real metal; the moments lower that metal by about 8 meV per Sr atom), Fe's fitted energy and F₂'s fitted energy.", "In our tests on five chlorides and bromides, the gap in r²SCAN with a U was up to 1.5 eV too narrow. We have tested no fluoride, whose gap may be several eV too narrow.", "r²SCAN+U can choose the wrong magnetic order, or give one to a crystal that really has none."], "values": {"formation_energy_eV_per_atom": -3.317, "energy_above_hull_meV_per_atom": 32, "band_gap_eV": 3.64, "gap_is_direct": true, "least_direct_gap_eV": 3.64, "density_g_per_cm3": 3.52, "volume_Å3_per_atom": 16.06, "magnetic_order": "antiferromagnetic", "kind_of_order_is_decided_in_this_method": true, "net_moment_μB_per_formula_unit": 0.0, "dimensions_of_bonding": 3, "is_polar": false, "nearest_neighbours_Å": {"Fe–F": 1.88, "Sr–F": 2.38}, "neighbours": {"Sr": "7 F at 2.38 to 2.62 Å [distorted SrF₇ pentagonal bipyramid]", "Fe": "6 F (2 at 1.88, 2 at 1.95 and 2 at 2.01 Å) [FeF₆ octahedron, angles 85 to 95°]", "F1": "2 Fe at 2.01 Å (155° apart) and 1 Sr at 2.62 Å", "F2": "1 Fe at 1.95 Å and 2 Sr at 2.45 and 2.49 Å", "F3": "1 Fe at 1.88 Å and 1 Sr at 2.38 Å"}, "shortest_distances_of_other_pairs_Å": {"Sr–Fe": 3.63, "Fe–Fe": 3.93, "Sr–Sr": 3.98}, "lowest_mixture_of_other_formulas": [{"formula": "Sr2FeF7", "space_group": "P2_1/c", "share_of_atoms": 0.714, "formation_energy_eV_per_atom": -3.611, "structure_is_by_analogy": true}, {"formula": "FeF3", "space_group": "R-3c", "share_of_atoms": 0.286, "formation_energy_eV_per_atom": -2.638, "structure_is_from": "the Materials Project"}], "energy_above_that_mixture_meV_per_atom": 16}, "measured": ["Measured on SrFeF5 (P21/c): volume 13.46 Å³/atom (diffraction)."], "structure": {"cell": {"a": 9.372, "b": 6.726, "c": 7.866, "beta": 114.91}, "sites": [["Sr", "4e", 0, 0.4533, 0.25], ["Fe", "4a", 0, 0, 0], ["F", "4e", 0, 0.064, 0.25], ["F", "8f", 0.0113, 0.2866, 0.9729], ["F", "8f", 0.2209, 0.0184, 0.613]], "relaxed_in": "r²SCAN+U (U = 2.5 eV on Fe)", "before_relaxation": {"source": "a calculated one from the Alexandria database", "space_group": "C2/c", "cell": {"a": 9.456, "b": 6.806, "c": 7.963, "beta": 114.96}, "sites": [["Sr", "4e", 0, 0.455, 0.25], ["Fe", "4a", 0, 0, 0], ["F", "4e", 0, 0.0661, 0.25], ["F", "8f", 0.0103, 0.2863, 0.9728], ["F", "8f", 0.2213, 0.0172, 0.6128]]}}, "notes_on_the_results": {"notes": ["Through its 7 F, Sr shares edges with 2 Sr and 2 Fe, and corners with 4 Fe. Through its 6 F, Fe shares edges with 2 Sr, and corners with 4 Sr and 2 Fe (Fe–F–Fe 155°).", "The crystal lies 32 meV per atom above another structure of this formula, a measured one (COD 1525539) in space group P2_1/c. That structure has a formation energy of −3.349 eV per atom and 13.4 Å³ per atom, and is listed with 56 atoms in its primitive cell. On its own mesh of k-points, that structure's gap is 4.0 eV in r²SCAN+U (a full calculation may find another magnetic order, and a gap that differs by about 1 eV).", "Occupations of the d shells' natural orbitals, out of 1 for each spin, with U = 2.5 eV on Fe: Fe, majority 0.99 × 5 and minority 0.22, 0.17, 0.09 × 2, 0.06.", "The band gap is direct, at the zone-boundary point k = (0.5, 0.5, −0.5). Here k is in the reciprocal axes of the conventional cell."]}, "run_times": {"relaxation_and_ground_state": ["The learned potential PET-OMat, first guess at the structure, which DFT may not use (14 atoms): 10 s on 4 vCPUs (AMD EPYC).", "r²SCAN+U single point, 8 runs (14 atoms): from 9 s (48 k-points, light settings) to 31 s (48 k-points, spin-polarised) on 4 vCPUs (AMD EPYC), summing to 2.0 min.", "r²SCAN+U single point, 9 runs (spin-polarised): from 7 s (28 atoms, 24 k-points, light settings) to 20 s (56 atoms, 12 k-points, light settings) on 16 vCPUs (AMD EPYC), summing to 1.9 min.", "r²SCAN+U relaxation, 2 runs (14 atoms, spin-polarised, 5 steps): 11 s (48 k-points) and 36 s (196 k-points) on 16 vCPUs (AMD EPYC).", "r²SCAN+U single point with band energies, 3 runs (14 atoms, 196 k-points, spin-polarised): from 23 s (bands at 60 k-points) to 29 s (bands at 90 k-points) on 16 vCPUs (AMD EPYC), summing to 81 s.", "Together these used 74 vCPU-minutes."]}}